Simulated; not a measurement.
{"formula": "Sr3ZrTi2O9", "space_group": "C2/m", "property": "band gap under pressure", "method": {"name": "r²SCAN, from cells of slightly less and more volume with the shape and atoms relaxed, at 0 K", "program": "dft", "known_error": "In our tests of r²SCAN on nine mostly stiff crystals without moments, the gap's dE/d ln V was on average 1.0 eV from the measured one and its dE/dP 7 meV per GPa, though a soft crystal's error per GPa can be many times that."}, "notes": ["The remaining notes are on the crystal's structure and ground state.", "The gap in r²SCAN is typically 20 to 30% too narrow, by our tests."], "caution": "Some of these results are doubtful; see the notes after them.", "structure": {"cell": {"a": 7.921, "b": 8.026, "c": 12.522, "beta": 108.39}, "sites": [["Sr", "4g", 0, 0.2485, 0], ["Sr", "8j", 0.1702, 0.2495, 0.3396], ["Zr", "4i", 0.3343, 0, 0.1664], ["Ti", "2c", 0, 0, 0.5], ["Ti", "2d", 0, 0.5, 0.5], ["Ti", "4i", 0.1654, 0, 0.8288], ["O", "4h", 0, 0.2496, 0.5], ["O", "4i", 0.0469, 0, 0.6632], ["O", "4i", 0.0637, 0, 0.1427], ["O", "4i", 0.2601, 0, 0.5213], ["O", "4i", 0.2877, 0, 0.9939], ["O", "4i", 0.3843, 0, 0.3403], ["O", "4i", 0.3934, 0, 0.8034], ["O", "8j", 0.1644, 0.2424, 0.8313]], "relaxed_in": "r²SCAN", "starting_structure": "a calculated one from the Materials Project"}, "values": {"gap_slope_with_pressure_meV_per_GPa": 19.8, "gap_slope_with_log_volume_eV": -3.44, "least_direct_gap_slope_with_log_volume_eV": -3.31, "hydrostatic_bulk_modulus_GPa": 174}, "ground_state": {"method": "r²SCAN", "program": "dft", "energy_above_hull_meV_per_atom": 17, "band_gap_eV": 2.46, "magnetic_order": "none"}, "notes_on_the_results": {"notes": ["With 2% less and more volume (steps of 0.02 in ln V), and the shape and atoms relaxed, the pressure changes by +3.62 and −3.33 GPa, which is a bulk modulus of 174 GPa. Each 1% of volume changes a by 0.37%, b by 0.26% and c by 0.37%, and the angles too.", "The r²SCAN gap changes by +69 meV when squeezed and by −68 meV when stretched, so dE/d ln V is −3.44 eV and dE/dP is 19.8 meV per GPa.", "The least direct gap changes by +65 meV when squeezed and by −67 meV when stretched, so its dE/d ln V is −3.31 eV and its dE/dP is 19.1 meV per GPa.", "Its elastic constants didn't settle whether the structure is mechanically stable, and these results are for it with its symmetry kept."]}, "run_times": {"this_property": ["r²SCAN relaxation in a fixed cell, 7 runs (30 atoms, 120 k-points): from 20 s (2 steps) to 52 s (6 steps) on 16 vCPUs (AMD EPYC), summing to 3.8 min.", "r²SCAN single point with band energies, 3 runs (30 atoms, 24 k-points): from 7 s (bands at 34 k-points) to 12 s (bands at 33 k-points) on 16 vCPUs, summing to 31 s.", "Together these used 69 vCPU-minutes."]}}